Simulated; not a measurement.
{"formula": "Cs2GeF6", "space_group": "Fm-3m", "property": "lattice thermal conductivity", "of": {"temperature_K": 300}, "method": {"name": "the phonons' Boltzmann equation with three-phonon, four-phonon and isotope scattering, and wave-like tunnelling between branches, on forces from r²SCAN", "program": "The DFT code, phono3py 4.13 and FourPhonon 1.3, with our own scripts for the force constants", "known_error": "In our tests near 300 K, some in PBEsol, crystals that were too anharmonic for this method or had imaginary modes came out at 0.3 to 4 times the measured value."}, "notes": ["Wavevectors q are in the reciprocal axes of the conventional cell.", "The remaining notes are on the crystal's structure and ground state.", "The gap of a halide in r²SCAN is typically 25 to 35% too narrow, by our tests."], "caution": "Some of these results are doubtful; see the notes after them.", "values": {"conductivity_W_per_m_K": null}, "structure": {"cell": {"a": 8.977}, "sites": [["Cs", "8c", 0.25, 0.25, 0.25], ["Ge", "4a", 0, 0, 0], ["F", "24e", 0.2013, 0, 0]], "relaxed_in": "r²SCAN", "starting_structure": "a measured one from the Crystallography Open Database"}, "ground_state": {"method": "r²SCAN", "program": "dft", "energy_above_hull_meV_per_atom": 0, "magnetic_order": "none"}, "notes_on_the_results": {"notes": ["The conductivity isn't settled, since at 300 K the calculated widths of its phonons are on average 14.9% of their frequencies, and we trust this perturbation theory only up to 8%. Without four-phonon scattering, whose calculated rates are unsure once they are so high, the mean width would be 1.3%. The fitted force constants give no imaginary phonon.", "The solution itself came to 1.17 W/(m K), as a mean over directions. That and the figures below may be far off, and count as no values. In our tests, crystals that were too anharmonic mostly came out at 0.4 to 0.9 times their measured conductivities, but CuI at 4 times. The force constants were fitted to the forces in 56 randomly displaced supercells, with Born charges found by perturbation theory with r²SCAN.", "The heat capacity is 1.75 MJ/(m³ K). In displacements as large as classical thermal motion's, the cubic forces are 19% of the harmonic ones. The strongest bonds set that figure, which says little of a loosely held atom. Over all the modes, most of which carry little heat, the phonons' widths are on average 14.9% of their frequencies, and would be 1.3% without four-phonon scattering. Four-phonon collisions make 27% of the scattering of those that carry the heat.", "Half of the heat is carried by phonons below 31 cm⁻¹, and nine tenths below 76, in a spectrum that reaches 618 and whose widest gap runs from 364 to 467. Half is carried by free paths of over 8.8 nm, in modes that hold 1.6% of the heat capacity. Half is carried by phonons that are faster than 1.3 km/s, and half by those that live longer than 5.5 ps. These medians follow whichever modes still carry the heat, so more scattering can raise them.", "By frequency, in steps of 50 cm⁻¹ from zero, the shares of the heat are 76, 16, 0, 0, 0, 0 and 5%, with 2% above 350. By branch, counted from the lowest at each wavevector, the first 6 carry 27, 27, 26, 1, 4 and 6%, and the other 21 together 9%.", "These are the 8 modes with the largest shares of the heat on this mesh of 1,331 wavevectors, each with its number of equivalent wavevectors, its frequency, speed and lifetime, and their joint share: branch 3 at q = (1/11, 1/11, 1/11), ×8, 15 cm⁻¹, 2.6 km/s, 35 ps, 5.8%; branch 1 at q = (2/11, 2/11, 0), ×12, 12 cm⁻¹, 1.2 km/s, 100 ps, 4.6%; branch 3 at q = (2/11, 0, 0), ×6, 17 cm⁻¹, 2.5 km/s, 37 ps, 4.0%; branch 1 at q = (1/11, 1/11, 1/11), ×8, 8 cm⁻¹, 1.3 km/s, 91 ps, 3.7%; branch 2 at q = (1/11, 1/11, 1/11), ×8, 8 cm⁻¹, 1.3 km/s, 91 ps, 3.7%; branch 2 at q = (3/11, 1/11, 1/11), ×24, 15 cm⁻¹, 1.4 km/s, 32 ps, 3.2%; branch 1 at q = (3/11, 1/11, 1/11), ×24, 15 cm⁻¹, 1.3 km/s, 27 ps, 2.3%; branch 3 at q = (3/11, 1/11, 1/11), ×24, 28 cm⁻¹, 2.4 km/s, 6.0 ps, 1.9%. The modes nearest Γ also stand for the longer waves that the mesh misses, so their shares, and those of the lowest frequencies, depend on the mesh. The four-phonon rates are sampled at random, so the lifetime and share of a mode that is scattered mostly that way can be far off.", "It would be 145% higher without four-phonon scattering, 1% higher with one isotope of each element, and the same by relaxation times. The rise without four-phonon scattering is more than those collisions' share suggests, partly since it rests on modes with little other scattering, which are sampled coarsely. Tunnelling between modes gives 16% of it, or 0.19 W/(m K), which is left out of the shares of the heat above. Our own correction for the longest sound waves, which phono3py's mesh samples poorly, gives 9% of the conductivity. In grains of 100 nm, whose walls scatter every phonon, it is 0.96 W/(m K), or 82% as much. Of the heat in those grains, tunnelling aside, half is carried below 37 cm⁻¹ and nine tenths below 97, and the lowest three branches carry 75%. Tunnelling isn't calculated again for the mean values without four-phonon scattering, with one isotope of each element and in grains, but is held at 0.19 W/(m K).", "By the fitted force constants, the lowest optical mode at Γ is 64 cm⁻¹, with 100% of its kinetic energy on Cs; and the lowest mode of the waves that double the cell, at L, is 31 cm⁻¹, moving the atoms mostly across the wavevector, with 56% of its kinetic energy on Cs, 25% on F and 18% on Ge. Under 40 cm⁻¹ the fit can be off by tens of cm⁻¹, and can hide a weak instability.", "At 300 K its phonons are strongly damped. Heat then also shifts their frequencies, which is left out, and can change the value by a third or more.", "A separate calculation of its harmonic spectrum, by frozen waves, found no imaginary mode at its own wavevectors."]}, "run_times": {"this_property": ["Drawing of randomly displaced supercells: 1 s on 4 vCPUs (AMD EPYC).", "r²SCAN single point, 48 runs: from 10 s (27 atoms, 4 k-points) to 26 s (36 atoms, 2×2×2 k-mesh) on 4 vCPUs (AMD EPYC), summing to 14 min.", "r²SCAN single point, 12 runs (45 atoms): from 8 s to 19 s (both of those: 2×2×2 k-mesh) on 16 vCPUs (AMD EPYC), summing to 2.2 min.", "r²SCAN DFPT permittivity and Born charges with their ground state (9 atoms, 4×4×4 k-mesh, further k-points of its own for the field's response): 15 s on 4 vCPUs (AMD EPYC).", "phono3py and FourPhonon, phonon Boltzmann transport with three-phonon scattering and randomly sampled four-phonon processes, after a fit of force constants to given forces (9 atoms, 1,331 three-phonon q-points): 56 s on 16 vCPUs (AMD EPYC).", "Together these used 1.8 vCPU-hours."]}}